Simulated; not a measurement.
{"property": "binding energies and charge levels of a defect pair", "host": "monoclinic HfO₂", "formula": "HfO2", "space_group": "P2_1/c", "defect": "S on a site of O next to an interstitial N", "symbol": "S_O–N_i", "method": "The defects' values and the gaps are calculated by DFT, and not measured. The main ones are the hybrid HSE06's, with PBE0's and r²SCAN's beside them where those were obtained. The program is the DFT code, a plane-wave PAW code, at 420 eV, with one mean-value k-point in each supercell. In every functional the cell is held at r²SCAN's lattice, and the host's sites and the distances between them are r²SCAN's. At each charge r²SCAN relaxed many starts in the small cell (sites, bonds made or broken, spins and random moves), and the best of those in the main cell. HSE06 then relaxed the best few at the charges that might be stable, with further starts where a carrier might settle on one atom. PBE0, whose gap is wider, relaxed HSE06's lowest states again. Charged cells have Kumagai and Oba's correction (Phys. Rev. B 89, 195205), by our own code, with the static permittivity. Band edges are the perfect crystal's in the same functional, a hybrid's from a coarse mesh plus r²SCAN's change to a fine one, and they aren't shifted to the measured gap. As a check of the size, r²SCAN's lowest structures were relaxed again in the large cell. There is no spin–orbit coupling, dispersion term or vibrational energy. Each run's spin is collinear and fixed. Open shells with no net spin were tried only on dangling bonds in a covalent crystal, or where some moments had turned over by themselves. Holes on separate anions were mostly tried only with parallel spins, so their net spin is undecided.", "known_error": "Against 60 measured levels of pairs, most of them in Si and none a deep one in an oxide, this method's HSE06 missed by 0.09 eV on average and by at most 0.42, so close levels or spins may be in the wrong order, and 14 of the 60 came out metastable or at or beyond a band's edge. Against 18 measured binding energies HSE06 missed by 0.21 eV on average and by at most 0.74, nearly always binding too strongly. Other functionals' values weren't checked against measurements. Levels in wide-gap oxides and nitrides are probably less sure, since they move with the share of exact exchange. The large cell moved about 95% of r²SCAN's levels and bindings by 0.09 eV or less, though it tends to move a layered host's further. Searching 61 defects again, with three times the random moves, found a lower state in HSE06 for 5 of them, by 0.2 to 0.5 eV, and at 7 of 183 stable charges.", "definitions": "The two parts are nearest neighbours of their kinds of site, and an interstitial lies beside its partner or on an atom beside it. A binding energy is the separate parts' energy less the pair's, so it's positive where they attract. At a fixed charge the parts share it in the cheapest way that their counted states allow, which may leave a hole (h⁺) or an electron (e⁻) to the crystal. At a given Fermi level each has its own stable charge, and electrons come and go at that level. A neutral defect is the lowest of its neutral state and its charged ones with their carriers given to the crystal, at the band's edge or self-trapped. Each charge has the lowest sites, shape and spin that were found for it, so a level may join states on unlike sites. Levels are thermodynamic. Stable charges, structures and unlabelled values are HSE06's. A level at or just beyond an edge is of a localised state, and may lie inside the real gap, above all where HSE06's is too narrow. Another functional's values are for the same charges, from its own valence band, and may lie outside its own gap. They're left out where no such state was obtained in it, or its lowest isn't counted. A state isn't counted if a carrier has over 30% of its weight spread on the far half of the atoms, so shallow, hydrogen-like levels are missing, and such a donor or acceptor shows as charged across the gap. Nor is one in which the host breaks down at an extreme charge, by joining its anions with more holes than the parts bring or by further atoms leaving their sites, though most that have a milder charge's shape do count, as do most pairs with v_O at +2. Such states weren't searched in full. A state's energy is its cell's less the perfect cell's, with its electrons exchanged at the valence band's top and no reservoir for its atoms. Its nearest atoms are in Å from its middle. An atom's moment is the spin in its share of the cell, which can be a neighbour's dangling bond's. A small v is a vacancy.", "notes_with_values_in_HSE06_unless_they_name_another_method": ["Some of these results are doubtful; see the notes after them."], "band_gap_eV": {"HSE06": 5.69, "PBE0": 6.45, "r2SCAN": 4.59}, "binding_energies": {"at_fixed_charge": [{"reaction": "S_O(+6) + N_i(+2) → S_O–N_i(+8)", "doubt": "Undecided, since in HSE06 it would move by -1.4 eV with the rearranged states that aren't counted.", "binding_eV": {"HSE06": -1.82, "PBE0": -1.82, "r2SCAN": -1.77, "r2SCAN_in_the_large_cell": -1.52}}, {"reaction": "S_O(+4) + N_i(+2) → S_O–N_i(+6)", "binding_eV": {"HSE06": -0.93, "PBE0": -0.94, "r2SCAN": -0.93, "r2SCAN_in_the_large_cell": -0.86}}, {"reaction": "S_O(+2) + N_i(+3) → S_O–N_i(+5)", "binding_eV": {"HSE06": 0.28, "PBE0": 0.26, "r2SCAN": 0.13, "r2SCAN_in_the_large_cell": 0.19}}, {"reaction": "S_O(+2) + N_i(+1) → S_O–N_i(+3)", "binding_eV": {"HSE06": 0.92, "PBE0": 0.91, "r2SCAN": 0.88, "r2SCAN_in_the_large_cell": 0.91}}, {"reaction": "S_O(0) + N_i(+1) → S_O–N_i(+1)", "binding_eV": {"HSE06": 1.17, "PBE0": 1.17, "r2SCAN": 1.23, "r2SCAN_in_the_large_cell": 1.24}}, {"reaction": "S_O(0) + N_i(-1) → S_O–N_i(-1)", "doubt": "Undecided, since in HSE06 it would move by +1.5 eV with the rearranged states that aren't counted.", "binding_eV": {"HSE06": 0.1, "PBE0": 0.1, "r2SCAN": 0.05, "r2SCAN_in_the_large_cell": 0.07}}, {"reaction": "S_O(0) + N_i(-3) → S_O–N_i(-3)", "binding_eV": {"HSE06": 0.45, "PBE0": 0.44, "r2SCAN": 0.42, "r2SCAN_in_the_large_cell": 0.4}}], "by_fermi_level_in_HSE06": [{"fermi_level": "the host's own trapped hole's", "reaction": "S_O(+8) + N_i(+3) + 3 e⁻ → S_O–N_i(+8)", "doubt": "Undecided, since in HSE06 it would move by -0.8 eV with the rearranged states that aren't counted.", "binding_eV": {"HSE06": -3.27}}, {"fermi_level": "mid-gap", "reaction": "S_O(0) + N_i(-1) → S_O–N_i(+1) + 2 e⁻", "doubt": "Undecided, since in HSE06 it would move by +1.1 eV with the rearranged states that aren't counted.", "binding_eV": {"HSE06": 0.56}}, {"fermi_level": "the conduction band's bottom", "reaction": "S_O(-1) + N_i(-3) → S_O–N_i(-3) + e⁻", "binding_eV": {"HSE06": 0.33}}], "between_neutral_defects_in_HSE06": {"doubt": "Undecided, since in HSE06 it would move by +1.4 eV with the rearranged states that aren't counted.", "binding_eV": {"HSE06": 0.36}, "with_their_carriers_in_the_crystal": []}}, "stable_charges_in_HSE06": [8, 6, 5, 3, 1, -1, -3], "charge_transition_levels": [{"transition": "(+8/+6)", "above_valence_band_eV": {"HSE06": 0.57, "PBE0": 0.95, "r2SCAN": -0.2, "r2SCAN_in_the_large_cell": -0.1}, "below_conduction_band_in_HSE06_eV": 5.11}, {"transition": "(+6/+5)", "above_valence_band_eV": {"HSE06": 0.78, "PBE0": 1.18, "r2SCAN": 0.03, "r2SCAN_in_the_large_cell": 0.09}, "below_conduction_band_in_HSE06_eV": 4.91}, {"transition": "(+5/+3)", "above_valence_band_eV": {"HSE06": 1.14, "PBE0": 1.52, "r2SCAN": 0.34, "r2SCAN_in_the_large_cell": 0.36}, "below_conduction_band_in_HSE06_eV": 4.54}, {"transition": "(+3/+1)", "above_valence_band_eV": {"HSE06": 1.9, "PBE0": 2.28, "r2SCAN": 1.06, "r2SCAN_in_the_large_cell": 1.07}, "below_conduction_band_in_HSE06_eV": 3.79}, {"transition": "(+1/-1)", "above_valence_band_eV": {"HSE06": 3.08, "PBE0": 3.46, "r2SCAN": 2.33, "r2SCAN_in_the_large_cell": 2.34}, "below_conduction_band_in_HSE06_eV": 2.61}, {"transition": "(-1/-3)", "above_valence_band_eV": {"HSE06": 3.58, "PBE0": 3.97, "r2SCAN": 2.74, "r2SCAN_in_the_large_cell": 2.75}, "below_conduction_band_in_HSE06_eV": 2.1}], "levels_of_metastable_charges_between": [{"transition": "(+8/+7)", "above_valence_band_eV": {"HSE06": 0.85, "r2SCAN": -0.01}, "below_conduction_band_in_HSE06_eV": 4.83}, {"transition": "(+7/+6)", "above_valence_band_eV": {"HSE06": 0.29, "r2SCAN": -0.39}, "below_conduction_band_in_HSE06_eV": 5.39}, {"transition": "(+5/+4)", "above_valence_band_eV": {"HSE06": 1.19, "PBE0": 1.55, "r2SCAN": 0.31, "r2SCAN_in_the_large_cell": 0.32}, "below_conduction_band_in_HSE06_eV": 4.49}, {"transition": "(+4/+3)", "above_valence_band_eV": {"HSE06": 1.1, "PBE0": 1.49, "r2SCAN": 0.37, "r2SCAN_in_the_large_cell": 0.4}, "below_conduction_band_in_HSE06_eV": 4.59}, {"transition": "(+3/+2)", "above_valence_band_eV": {"HSE06": 2.13, "r2SCAN": 1.18}, "below_conduction_band_in_HSE06_eV": 3.55}, {"transition": "(+2/+1)", "above_valence_band_eV": {"HSE06": 1.67, "r2SCAN": 0.93}, "below_conduction_band_in_HSE06_eV": 4.02}, {"transition": "(+1/0)", "above_valence_band_eV": {"HSE06": 3.32, "r2SCAN": 2.53}, "below_conduction_band_in_HSE06_eV": 2.37}, {"transition": "(0/-1)", "above_valence_band_eV": {"HSE06": 2.83, "r2SCAN": 2.13}, "below_conduction_band_in_HSE06_eV": 2.86}, {"transition": "(-1/-2)", "above_valence_band_eV": {"HSE06": 3.58, "PBE0": 3.98, "r2SCAN": 2.73, "r2SCAN_in_the_large_cell": 2.76}, "below_conduction_band_in_HSE06_eV": 2.11}, {"transition": "(-2/-3)", "above_valence_band_eV": {"HSE06": 3.59, "PBE0": 3.97, "r2SCAN": 2.75, "r2SCAN_in_the_large_cell": 2.75}, "below_conduction_band_in_HSE06_eV": 2.1}], "parts_alone": {"S_O": {"stable_charges_in_HSE06": [8, 6, 4, 2, 0, -1], "charge_transition_levels": [{"transition": "(+8/+6)", "above_valence_band_eV": {"HSE06": 0.42, "PBE0": 0.8, "r2SCAN": -0.34, "r2SCAN_in_the_large_cell": -0.28}, "below_conduction_band_in_HSE06_eV": 5.27}, {"transition": "(+6/+4)", "above_valence_band_eV": {"HSE06": 1.02, "PBE0": 1.39, "r2SCAN": 0.22, "r2SCAN_in_the_large_cell": 0.23}, "below_conduction_band_in_HSE06_eV": 4.67}, {"transition": "(+4/+2)", "above_valence_band_eV": {"HSE06": 1.46, "PBE0": 1.84, "r2SCAN": 0.67, "r2SCAN_in_the_large_cell": 0.69}, "below_conduction_band_in_HSE06_eV": 4.22}, {"transition": "(+2/0)", "above_valence_band_eV": {"HSE06": 2.02, "PBE0": 2.41, "r2SCAN": 1.23, "r2SCAN_in_the_large_cell": 1.24}, "below_conduction_band_in_HSE06_eV": 3.66}, {"transition": "(0/-1)", "above_valence_band_eV": {"HSE06": 5.57, "PBE0": 5.98, "r2SCAN": 4.71}, "below_conduction_band_in_HSE06_eV": 0.12}], "levels_of_metastable_charges_between": [{"transition": "(+8/+7)", "above_valence_band_eV": {"HSE06": 1.33, "r2SCAN": 0.43}, "below_conduction_band_in_HSE06_eV": 4.35}, {"transition": "(+6/+5)", "above_valence_band_eV": {"HSE06": 1.72, "r2SCAN": 0.73}, "below_conduction_band_in_HSE06_eV": 3.97}, {"transition": "(+5/+4)", "above_valence_band_eV": {"HSE06": 0.32, "r2SCAN": -0.29}, "below_conduction_band_in_HSE06_eV": 5.37}, {"transition": "(+4/+3)", "above_valence_band_eV": {"HSE06": 2.04, "PBE0": 2.42, "r2SCAN": 1.09, "r2SCAN_in_the_large_cell": 1.15}, "below_conduction_band_in_HSE06_eV": 3.64}, {"transition": "(+3/+2)", "above_valence_band_eV": {"HSE06": 0.88, "PBE0": 1.25, "r2SCAN": 0.25, "r2SCAN_in_the_large_cell": 0.24}, "below_conduction_band_in_HSE06_eV": 4.8}, {"transition": "(+2/+1)", "above_valence_band_eV": {"HSE06": 2.51, "PBE0": 2.9, "r2SCAN": 1.58, "r2SCAN_in_the_large_cell": 1.61}, "below_conduction_band_in_HSE06_eV": 3.18}, {"transition": "(+1/0)", "above_valence_band_eV": {"HSE06": 1.54, "PBE0": 1.92, "r2SCAN": 0.88, "r2SCAN_in_the_large_cell": 0.87}, "below_conduction_band_in_HSE06_eV": 4.15}]}, "N_i": {"stable_charges_in_HSE06": [3, 2, 1, 0, -1, -3], "charge_transition_levels": [{"transition": "(+3/+2)", "above_valence_band_eV": {"HSE06": 0.93, "PBE0": 1.31, "r2SCAN": 0.24, "r2SCAN_in_the_large_cell": 0.25}, "below_conduction_band_in_HSE06_eV": 4.75}, {"transition": "(+2/+1)", "above_valence_band_eV": {"HSE06": 2.0, "PBE0": 2.38, "r2SCAN": 1.19, "r2SCAN_in_the_large_cell": 1.19}, "below_conduction_band_in_HSE06_eV": 3.69}, {"transition": "(+1/0)", "above_valence_band_eV": {"HSE06": 2.51, "PBE0": 2.89, "r2SCAN": 1.64, "r2SCAN_in_the_large_cell": 1.66}, "below_conduction_band_in_HSE06_eV": 3.18}, {"transition": "(0/-1)", "above_valence_band_eV": {"HSE06": 2.57, "PBE0": 2.96, "r2SCAN": 1.85, "r2SCAN_in_the_large_cell": 1.84}, "below_conduction_band_in_HSE06_eV": 3.12}, {"transition": "(-1/-3)", "above_valence_band_eV": {"HSE06": 3.76, "PBE0": 4.15, "r2SCAN": 2.92, "r2SCAN_in_the_large_cell": 2.92}, "below_conduction_band_in_HSE06_eV": 1.93}], "levels_of_metastable_charges_between": [{"transition": "(-1/-2)", "above_valence_band_eV": {"HSE06": 4.48, "r2SCAN": 3.51}, "below_conduction_band_in_HSE06_eV": 1.21}, {"transition": "(-2/-3)", "above_valence_band_eV": {"HSE06": 3.04, "r2SCAN": 2.33}, "below_conduction_band_in_HSE06_eV": 2.65}]}}, "states": [{"method": "HSE06", "charge": 8, "stable_for_fermi_levels_eV": [0.0, 0.57], "net_spin_μB": 1, "structure": "One O lies between the sites, with 1 N at 1.33 Å, 2 Hf at 2.23 to 2.28 Å and 6 O at 2.24 to 2.83 Å. One S lies between the sites, with 3 O at 1.53 to 1.58 Å and 4 Hf at 2.73 to 3.03 Å. One N lies between the sites, with 2 O at 1.33 to 1.34 Å and 3 Hf at 2.34 to 2.73 Å. A 3-fold site of O is empty, 1.09 Å from the O, 6.39 Å from the S and 2.39 Å from the N. A 3-fold site of O is empty, 1.91 Å from the O, 5.31 Å from the S and 1.06 Å from the N. The two empty sites are 2.79 Å apart. Its largest moments, in μB, are 0.53 on N, 0.19 on O and 0.17 on O.", "energy_eV": {"HSE06": -723.331}, "of_which_Kumagai_Oba_correction_eV": 6.465, "nearest_atoms": ["O 0.01 -0.44 1.18", "S -0.29 3.11 -2.93", "N -0.09 -0.57 -0.14", "O -0.28 0.58 -0.80", "O 0.41 1.97 -3.65", "O 0.73 4.26 -2.90", "O -1.14 3.73 -4.10", "Hf 1.22 -2.28 1.55", "Hf -1.92 0.52 1.94", "Hf -1.54 -2.59 -0.65", "O 2.03 -1.02 3.08", "O -2.03 4.23 -1.93", "Hf 0.76 0.16 4.27", "Hf 1.90 0.07 -1.19", "O 2.57 -1.15 0.42", "O -0.98 1.01 3.75", "O -0.56 -3.09 1.17", "O -2.49 -1.01 0.54", "O -2.28 1.57 -2.24", "O 0.81 -0.64 -2.82", "O -0.69 2.10 1.36", "O -0.37 -1.47 4.74", "O -0.15 -3.88 -1.40", "O 0.42 3.63 -0.39", "Hf -1.41 2.73 -0.47", "O -2.02 -1.13 -2.06"], "next_state_found": {"method": "HSE06", "higher_by_eV": {"HSE06": 0.1}, "net_spin_μB": 1, "structure": "One S lies between the sites, with 3 O at 1.52 to 1.56 Å and 3 Hf at 2.65 to 2.86 Å. One N lies between the sites, with 2 O at 1.33 to 1.34 Å and 3 Hf at 2.32 to 2.79 Å. A 3-fold site of O is empty, 5.37 Å from the S and 2.11 Å from the N. Those two atoms are 4.01 Å apart. Its largest moments, in μB, are 0.61 on N, 0.16 on O and 0.13 on O."}}, {"method": "HSE06", "charge": 7, "stable_for_fermi_levels_eV": null, "net_spin_μB": 0, "structure": "One S lies between the sites, with 3 O at 1.65 to 1.87 Å and 4 Hf at 2.51 to 3.04 Å. One N lies between the sites, with 2 O at 1.23 to 1.26 Å and 2 Hf at 2.44 to 2.73 Å. A 3-fold site of O is empty, 1.81 Å from the S and 2.20 Å from the N. Those two atoms are 3.89 Å apart. Of the host's other atoms, these have drawn apart: O–Hf from 2.14 to 2.86 Å.", "energy_eV": {"HSE06": -722.477}, "of_which_Kumagai_Oba_correction_eV": 5.205}, {"method": "HSE06", "charge": 6, "stable_for_fermi_levels_eV": [0.57, 0.78], "net_spin_μB": 1, "structure": "One S lies between the sites, with 3 O at 1.65 to 1.83 Å and 4 Hf at 2.50 to 3.05 Å. One N lies between the sites, with 2 O at 1.33 to 1.36 Å and 2 Hf at 2.39 to 2.60 Å. A 3-fold site of O is empty, 1.81 Å from the S and 2.13 Å from the N. Those two atoms are 3.84 Å apart. Its largest moments, in μB, are 0.64 on N, 0.18 on O and 0.11 on O.", "energy_eV": {"HSE06": -722.182}, "of_which_Kumagai_Oba_correction_eV": 3.92, "nearest_atoms": ["S -0.05 -1.19 1.44", "N 0.12 1.48 -1.31", "O 0.32 0.68 -2.34", "O 0.67 2.68 -1.60", "O 0.11 -1.80 2.96", "O 0.43 -2.81 0.83", "O -0.35 0.40 2.28", "O -2.13 0.13 -0.95", "Hf -1.33 1.43 0.60", "Hf -0.93 -1.18 -2.09", "O 0.91 -1.85 -1.61", "Hf 2.05 -1.36 0.08", "O 0.44 2.41 0.97", "O -1.99 2.76 -0.83", "Hf -1.92 -0.93 3.22", "Hf 2.39 1.63 -2.56", "O -2.43 -2.46 1.80", "O 2.41 0.15 1.51", "O -1.44 2.77 -3.43", "O -1.86 -2.51 -0.82"], "next_state_found": {"method": "HSE06", "higher_by_eV": {"HSE06": 0.02}, "net_spin_μB": 1, "structure": "One S lies between the sites, with 3 O at 1.52 to 1.57 Å and 4 Hf at 2.64 to 3.07 Å. One N lies 0.87 Å from a 3-fold site of O, with 1 O at 1.38 Å and 2 Hf at 2.14 to 2.25 Å. Those two atoms are 3.19 Å apart. Its largest moments, in μB, are 0.77 on N and 0.12 on O."}}, {"method": "HSE06", "charge": 5, "stable_for_fermi_levels_eV": [0.78, 1.14], "net_spin_μB": 0, "structure": "One S lies between the sites, with 4 O at 1.57 to 1.66 Å, 1 N at 1.58 Å and 4 Hf at 2.72 to 2.99 Å. One N lies 0.91 Å from a 4-fold site of O, with 1 S at 1.58 Å, 3 Hf at 2.22 to 2.29 Å and 5 O at 2.23 to 2.59 Å. Those two atoms are 1.58 Å apart. Of the host's other atoms, these have drawn apart: Hf–O from 2.25 to 2.96 Å.", "energy_eV": {"HSE06": -721.406}, "of_which_Kumagai_Oba_correction_eV": 2.893, "nearest_atoms": ["S -0.51 0.55 0.25", "N 0.51 -0.55 -0.25", "O 0.03 1.27 1.54", "O -1.82 1.43 0.06", "O -1.46 -0.55 1.01", "O 0.25 1.60 -0.78", "Hf -0.45 -2.43 0.43", "Hf 2.08 0.25 1.11", "Hf -0.08 -0.12 -2.41", "O -1.17 -1.69 -1.54", "O 0.67 -1.21 2.21", "Hf -0.39 3.26 0.44"], "next_state_found": {"method": "HSE06", "higher_by_eV": {"HSE06": 0.09}, "net_spin_μB": 0, "structure": "One S lies between the sites, with 3 O at 1.49 to 1.53 Å, 1 N at 1.50 Å and 4 Hf at 2.80 to 2.93 Å. One N lies between the sites, with 1 S at 1.50 Å, 3 Hf at 2.23 to 2.29 Å and 6 O at 2.34 to 2.72 Å. A 4-fold site of O is empty, 2.55 Å from the S and 1.05 Å from the N. Those two atoms are 1.50 Å apart. Of the host's other atoms, these have drawn apart: Hf–O from 2.25 to 2.97 Å."}}, {"method": "HSE06", "charge": 4, "stable_for_fermi_levels_eV": null, "net_spin_μB": 1, "structure": "One S lies between the sites, with 2 O at 1.61 to 1.65 Å and 3 Hf at 2.47 to 2.91 Å. One N lies 0.97 Å from a 3-fold site of O, with 1 O at 1.37 Å and 2 Hf at 2.17 to 2.31 Å. Those two atoms are 2.50 Å apart. Its largest moments, in μB, are 0.71 on N and 0.14 on O.", "energy_eV": {"HSE06": -720.214}, "of_which_Kumagai_Oba_correction_eV": 2.001}, {"method": "HSE06", "charge": 3, "stable_for_fermi_levels_eV": [1.14, 1.9], "net_spin_μB": 0, "structure": "One N lies 0.78 Å from a 3-fold site of O, with 1 S at 1.48 Å, 2 Hf at 2.06 to 2.14 Å and 3 O at 2.39 to 2.51 Å. One S lies between the sites, with 1 N at 1.48 Å, 2 O at 1.56 to 1.59 Å and 4 Hf at 2.49 to 3.29 Å. Those two atoms are 1.48 Å apart. Of the host's other atoms, these have drawn together: Hf–Hf from 5.11 to 4.17 Å and O–Hf from 3.57 to 2.41 Å. Of the host's other atoms, these have drawn apart: O–Hf from 2.16 to 2.85 Å and Hf–O from 2.05 to 2.89 Å.", "energy_eV": {"HSE06": -719.119}, "of_which_Kumagai_Oba_correction_eV": 1.175, "nearest_atoms": ["N 0.55 -0.14 0.47", "S -0.55 0.14 -0.47", "O -0.88 1.67 -0.51", "O 0.06 0.17 -1.93", "Hf 1.96 1.18 -0.24", "Hf 0.53 -1.18 2.34", "O -2.70 -0.11 -1.46", "O 2.80 0.14 1.24", "Hf -2.20 -1.67 0.00", "O 1.70 -2.60 1.09", "O -0.63 0.35 2.96", "Hf -1.60 1.54 -2.68", "O -2.96 -0.02 1.22", "O 2.76 -0.17 -1.52", "O -1.17 -2.14 1.85"], "next_state_found": {"method": "HSE06", "higher_by_eV": {"HSE06": 0.06}, "net_spin_μB": 0, "structure": "One S lies between the sites, with 1 O at 1.62 Å, 1 N at 1.81 Å and 4 Hf at 2.37 to 3.09 Å. One N lies 0.80 Å from a 3-fold site of O, with 1 O at 1.45 Å, 1 S at 1.81 Å and 2 Hf at 2.18 to 2.31 Å. Those two atoms are 1.81 Å apart."}}, {"method": "HSE06", "charge": 2, "stable_for_fermi_levels_eV": null, "net_spin_μB": 1, "structure": "One N lies between the sites, with 1 O at 1.35 Å, 1 S at 1.70 Å and 3 Hf at 2.55 to 2.89 Å. One S lies on a 3-fold site of O, with 1 N at 1.70 Å, 3 Hf at 2.41 to 2.54 Å and 8 O at 2.52 to 3.03 Å. Those two atoms are 1.70 Å apart. Its largest moments, in μB, are 0.62 on N, 0.15 on O and 0.11 on S.", "energy_eV": {"HSE06": -716.984}, "of_which_Kumagai_Oba_correction_eV": 0.635}, {"method": "HSE06", "charge": 1, "stable_for_fermi_levels_eV": [1.9, 3.08], "net_spin_μB": 0, "structure": "One N lies between the sites, with 1 O at 1.48 Å, 1 S at 1.74 Å and 2 Hf at 2.16 to 2.66 Å. One S lies 0.36 Å from a 3-fold site of O, with 1 N at 1.74 Å, 3 Hf at 2.37 to 2.55 Å and 7 O at 2.65 to 2.98 Å. Those two atoms are 1.74 Å apart.", "energy_eV": {"HSE06": -715.317}, "of_which_Kumagai_Oba_correction_eV": 0.22, "nearest_atoms": ["N -0.19 -0.80 0.29", "S 0.19 0.80 -0.29", "O -0.33 -1.74 -0.85", "Hf 1.71 -0.99 -0.71", "Hf -1.87 1.97 -0.23", "Hf 0.96 1.44 2.06", "O -0.24 -0.03 2.73", "O -0.81 -2.84 1.72", "Hf -1.86 -1.19 2.32", "O -0.45 3.35 -0.89", "O 0.78 -0.35 -2.69", "O 2.53 0.20 0.99", "O -0.84 2.47 1.67", "O -2.23 0.37 -1.65", "O -2.66 0.33 0.98", "O 2.15 -2.37 0.75", "O 2.00 2.90 0.78"], "next_state_found": {"method": "HSE06", "higher_by_eV": {"HSE06": 0.19}, "net_spin_μB": 0, "structure": "One N lies between the sites, with 1 O at 1.48 Å, 1 S at 1.77 Å and 3 Hf at 2.20 to 2.67 Å. One S lies 0.89 Å from a 3-fold site of O, with 1 N at 1.77 Å, 4 Hf at 2.38 to 2.97 Å and 7 O at 2.41 to 2.84 Å. Those two atoms are 1.77 Å apart."}}, {"method": "HSE06", "charge": 0, "stable_for_fermi_levels_eV": null, "net_spin_μB": 1, "structure": "One O lies between the sites, with 1 N at 1.32 Å, 3 Hf at 2.15 to 2.53 Å and 6 O at 2.32 to 2.69 Å. One S lies 0.75 Å from a 3-fold site of O, with 4 Hf at 2.39 to 3.09 Å, 1 N at 2.57 Å and 7 O at 2.72 to 3.03 Å. One N lies 0.33 Å from a 3-fold site of O, with 1 O at 1.32 Å and 3 Hf at 2.14 to 2.45 Å. Its largest moments, in μB, are 0.55 on N, 0.20 on O and 0.11 on S.", "energy_eV": {"HSE06": -711.998}, "of_which_Kumagai_Oba_correction_eV": 0}, {"method": "HSE06", "charge": -1, "stable_for_fermi_levels_eV": [3.08, 3.58], "net_spin_μB": 0, "structure": "One O lies between the sites, with 1 N at 1.41 Å, 3 Hf at 2.10 to 2.35 Å and 6 O at 2.23 to 2.66 Å. One S lies 0.62 Å from a 3-fold site of O, with 3 Hf at 2.35 to 2.51 Å, 1 N at 2.67 Å and 6 O at 2.69 to 3.00 Å. One N lies on a 3-fold site of O, with 1 O at 1.41 Å and 3 Hf at 2.12 to 2.17 Å.", "energy_eV": {"HSE06": -709.167}, "of_which_Kumagai_Oba_correction_eV": -0.052, "nearest_atoms": ["O 0.97 -1.16 -0.44", "S -0.93 1.82 0.03", "N -0.04 -0.66 0.41", "Hf 1.27 0.91 -0.23", "Hf -1.94 -1.57 0.23", "Hf 0.55 -1.12 2.45", "O 2.20 -2.72 -1.46", "Hf 1.44 -1.12 -2.73", "Hf 3.18 -1.58 0.22", "Hf -2.04 3.87 0.33", "O 2.87 -0.06 -1.28", "O 1.67 -2.74 1.30", "Hf -1.45 1.46 -2.40", "O 0.38 0.56 -2.19", "O 2.23 -0.02 1.48", "O -1.22 -2.13 2.21", "O -0.79 -3.15 -0.41", "O -3.05 2.67 -1.40", "O -1.31 3.25 2.36", "O -2.59 -0.13 -1.22", "O -0.57 0.47 3.06", "O -3.54 2.59 1.25", "Hf 1.01 -4.13 -0.20"]}, {"method": "HSE06", "charge": -2, "stable_for_fermi_levels_eV": null, "net_spin_μB": 1, "structure": "One N lies 0.83 Å from a 3-fold site of O, with 4 Hf at 2.12 to 2.88 Å, 1 S at 2.18 Å and 4 O at 2.45 to 2.72 Å. One S lies between the sites, with 1 N at 2.18 Å, 5 Hf at 2.41 to 2.84 Å and 6 O at 2.52 to 2.89 Å. Those two atoms are 2.18 Å apart. Its largest moments, in μB, are 0.54 on N and 0.22 on S.", "energy_eV": {"HSE06": -705.587}, "of_which_Kumagai_Oba_correction_eV": 0.067}, {"method": "HSE06", "charge": -3, "stable_for_fermi_levels_eV": [3.59, 5.69], "net_spin_μB": 0, "structure": "One O lies between the sites, with 3 Hf at 2.06 to 2.17 Å, 4 O at 2.40 to 2.58 Å and 1 N at 2.41 Å. One N lies between the sites, with 4 Hf at 2.06 to 2.16 Å and 3 O at 2.41 to 2.59 Å. One S lies on a 3-fold site of O, with 3 Hf at 2.32 to 2.51 Å and 6 O at 2.66 to 2.95 Å. A 3-fold site of O is empty, 1.45 Å from the O, 1.00 Å from the N and 5.14 Å from the S. Of the host's other atoms, these have drawn apart: Hf–O from 2.16 to 3.28 Å.", "energy_eV": {"HSE06": -702.0}, "of_which_Kumagai_Oba_correction_eV": 0.273, "nearest_atoms": ["O 0.78 -1.21 -2.17", "N 0.00 0.00 -0.24", "S -1.13 1.90 3.31", "Hf -1.03 -1.60 -1.26", "Hf 1.38 0.73 -1.65", "Hf -1.36 0.85 1.04", "Hf 1.13 -1.32 1.02", "Hf 1.81 -1.31 -4.08", "Hf -2.44 3.62 4.16", "Hf 0.86 0.66 3.74", "O 0.93 0.52 -3.82", "O -0.11 -0.29 2.19", "O -0.55 -2.48 0.60", "O -0.31 -3.47 -1.85", "O 2.67 -0.26 0.01", "O 2.64 -2.86 -2.80", "O 3.15 -0.27 -2.59", "O -2.56 -0.37 -0.10", "O 0.16 -2.44 -4.49", "O -0.19 2.01 -2.03", "O -3.65 2.61 2.59", "O -0.55 2.67 0.60", "O -0.49 -0.69 4.52", "O -1.98 -0.22 -2.64", "O -1.57 2.88 6.05", "O -2.89 -0.34 2.56"], "next_state_found": {"method": "HSE06", "higher_by_eV": {"HSE06": 0.05}, "net_spin_μB": 0, "structure": "One N lies between the sites, with 4 Hf at 2.13 to 2.43 Å, 3 O at 2.45 to 2.67 Å and 1 S at 2.60 Å. One S lies between the sites, with 5 Hf at 2.41 to 2.80 Å, 6 O at 2.52 to 2.87 Å and 1 N at 2.60 Å. A 3-fold site of O is empty, 1.19 Å from the N and 1.42 Å from the S. Those two atoms are 2.60 Å apart."}}, {"method": "HSE06", "charge": -4, "stable_for_fermi_levels_eV": null, "net_spin_μB": 1, "structure": "One S lies between the sites, with 4 Hf at 2.42 to 2.74 Å, 7 O at 2.62 to 2.99 Å and 1 N at 2.76 Å. One N lies between the sites, with 3 Hf at 2.01 to 2.13 Å and 1 O at 2.46 Å. A 3-fold site of O is empty, 1.21 Å from the S and 1.59 Å from the N. Those two atoms are 2.76 Å apart. Of the host's other atoms, these have drawn together: Hf–O from 3.73 to 2.76 Å and Hf–Hf from 3.91 to 3.26 Å. Its largest moments, in μB, are 0.23 on Hf.", "energy_eV": {"HSE06": -695.894}, "of_which_Kumagai_Oba_correction_eV": 0.705}, {"method": "HSE06", "charge": -5, "stable_for_fermi_levels_eV": null, "net_spin_μB": 0, "structure": "One S lies between the sites, with 4 Hf at 2.42 to 2.76 Å, 7 O at 2.63 to 3.02 Å and 1 N at 2.77 Å. One N lies between the sites, with 3 Hf at 2.01 to 2.12 Å and 1 O at 2.46 Å. A 3-fold site of O is empty, 1.23 Å from the S and 1.57 Å from the N. Those two atoms are 2.77 Å apart. Of the host's other atoms, these have drawn together: Hf–O from 3.73 to 2.79 Å and Hf–Hf from 3.91 to 3.25 Å.", "energy_eV": {"HSE06": -689.788}, "of_which_Kumagai_Oba_correction_eV": 1.278}], "search": {"charges_tried": [-5, -4, -3, -2, -1, 0, 1, 2, 3, 4, 5, 6, 7, 8], "r2SCAN_relaxations_in_the_small_cell": 909, "r2SCAN_relaxations_in_the_main_cell": 124, "HSE06_relaxations": 71}, "host_crystal": {"lattice": "relaxed in r²SCAN", "primitive_cell_Å": ["5.1140 0.0000 -0.0063", "0.0000 5.1815 0.0000", "-0.8642 0.0000 5.2243"], "atoms_Å": ["Hf 0.8923 0.2168 1.5230", "Hf 3.3574 4.9648 3.6950", "Hf 3.7896 2.8075 1.0828", "Hf 0.4602 2.3740 4.1351", "O -0.1845 3.8465 2.7241", "O 4.4343 1.3350 2.4938", "O 4.0022 1.2557 5.1060", "O 0.2476 3.9258 0.1120", "O 1.6318 0.8613 3.4243", "O 2.6180 4.3202 1.7937", "O 2.1859 3.4521 4.4058", "O 2.0639 1.7294 0.8121"], "static_permittivity_in_r2SCAN_xx_yy_zz": [19.8, 18.3, 15.0], "supercells": {"small": {"atoms": 96, "nearest_image_Å": 10.6}, "main": {"atoms": 144, "nearest_image_Å": 12.4, "matrix": [[-1, 2, -1], [1, 2, 1], [2, -1, -1]], "k_point": [0.23, -0.23, -0.208]}, "large": {"atoms": 288, "nearest_image_Å": 15.9}}}, "notes_on_the_results": {"notes_with_values_in_HSE06_unless_they_name_another_method": ["S_O–N_i(+8) moves, in r²SCAN, by -0.36 eV in the large cell, so its energy isn't converged with the size.", "S_O–N_i(+8) has a charge correction of 6.5 eV, so its energy is less sure.", "S_O–N_i(+8) fits a point charge poorly, so its correction may be off by 0.7 eV, by a rough estimate.", "S_O–N_i(+6) has a charge correction of 3.9 eV, so its energy is less sure.", "S_O–N_i(+6) fits a point charge poorly, so its correction may be off by 0.3 eV, by a rough estimate.", "S_O–N_i(+5) is metastable: in r²SCAN the same atoms are 2.65 eV lower as another defect, which isn't counted and wasn't itself searched. There: One N lies 0.54 Å from a 4-fold site of O, with 1 S at 1.49 Å, 4 Hf at 2.31 to 2.81 Å and 7 O at 2.43 to 2.87 Å. One S lies between the sites, with 1 N at 1.49 Å, 3 O at 1.50 to 1.52 Å and 4 Hf at 2.71 to 2.96 Å. Those two atoms are 1.49 Å apart. Of the host's other atoms, these have drawn apart: Hf–O from 2.14 to 2.81 Å and Hf–O from 2.14 to 2.79 Å.", "S_O–N_i(+5) has a charge correction of 2.9 eV, so its energy is less sure.", "S_O–N_i(+5) fits a point charge poorly, so its correction may be off by 0.2 eV, by a rough estimate.", "S_O–N_i(+3) is metastable: in r²SCAN the same atoms are 2.16 eV lower as another defect, which isn't counted and wasn't itself searched. There: One S lies between the sites, with 1 N at 1.53 Å, 2 O at 1.59 to 1.66 Å and 4 Hf at 2.73 to 3.01 Å. One N lies on a 3-fold site of O, with 1 S at 1.53 Å, 3 Hf at 2.24 to 2.32 Å and 6 O at 2.42 to 2.77 Å. Those two atoms are 1.53 Å apart. Of the host's other atoms, these have drawn apart: Hf–O from 2.25 to 3.04 Å.", "S_O–N_i(+1) is metastable: in r²SCAN the same atoms are 1.87 eV lower as another defect, which isn't counted and wasn't itself searched. There: One S lies between the sites, with 1 N at 1.62 Å, 1 O at 1.72 Å and 5 Hf at 2.43 to 3.24 Å. One N lies on a 3-fold site of O, with 1 S at 1.62 Å, 3 Hf at 2.18 to 2.25 Å and 4 O at 2.60 to 2.82 Å. Those two atoms are 1.62 Å apart.", "S_O–N_i(0) is metastable: in r²SCAN the same atoms are 1.45 eV lower as another defect, which isn't counted and wasn't itself searched. There: One N lies on a 3-fold site of O, with 1 S at 1.64 Å, 3 Hf at 2.18 to 2.22 Å and 4 O at 2.60 to 2.73 Å. One S lies between the sites, with 1 N at 1.64 Å, 4 Hf at 2.37 to 3.16 Å and 7 O at 2.42 to 2.98 Å. Those two atoms are 1.64 Å apart. Its largest moments, in μB, are 0.46 on S, 0.17 on N, 0.15 on O and 0.13 on O.", "S_O–N_i(0) is metastable: in HSE06 the same atoms are 1.41 eV lower as another defect, which isn't counted and wasn't itself searched. There: One N lies on a 3-fold site of O, with 1 S at 1.64 Å, 3 Hf at 2.18 to 2.22 Å and 4 O at 2.59 to 2.76 Å. One S lies between the sites, with 1 N at 1.64 Å, 4 Hf at 2.37 to 3.16 Å and 7 O at 2.40 to 3.00 Å. Those two atoms are 1.64 Å apart. Its largest moments, in μB, are 0.49 on S, 0.17 on N, 0.15 on O and 0.12 on O.", "S_O–N_i(-1) is metastable: in r²SCAN the same atoms are 1.49 eV lower as another defect, which isn't counted and wasn't itself searched. There: One N lies 0.46 Å from a 3-fold site of O, with 1 S at 1.73 Å, 3 Hf at 2.14 to 2.23 Å and 5 O at 2.61 to 2.75 Å. One S lies between the sites, with 1 N at 1.73 Å, 6 O at 2.45 to 2.82 Å and 5 Hf at 2.48 to 2.86 Å. Those two atoms are 1.73 Å apart.", "S_O–N_i(-1) is metastable: in HSE06 the same atoms are 1.52 eV lower as another defect, which isn't counted and wasn't itself searched. There: One N lies 0.43 Å from a 3-fold site of O, with 1 S at 1.72 Å, 3 Hf at 2.14 to 2.23 Å and 5 O at 2.63 to 2.77 Å. One S lies between the sites, with 1 N at 1.72 Å, 6 O at 2.43 to 2.81 Å and 5 Hf at 2.49 to 2.82 Å. Those two atoms are 1.72 Å apart.", "S_O–N_i(-3) fits a point charge poorly, so its correction may be off by 0.2 eV, by a rough estimate.", "In HSE06, for Fermi levels from 0.80 to 2.77 eV, the atoms of S_O–N_i are lowest at the charge +2, by up to 1.77 eV, with an atom on or near another's site. That is taken as another defect and isn't counted, so the charges that are given as stable there are only metastable. There: One S lies between the sites, with 1 N at 1.54 Å, 1 O at 1.61 Å and 5 Hf at 2.53 to 3.06 Å. One N lies on a 3-fold site of O, with 1 S at 1.54 Å, 3 Hf at 2.23 to 2.32 Å and 6 O at 2.52 to 2.81 Å. Those two atoms are 1.54 Å apart. Its largest moments, in μB, are 0.43 on S, 0.26 on N and 0.10 on O.", "In r²SCAN, at some Fermi levels, the atoms of S_O–N_i are lower as another defect of charge +3, which isn't counted. There: One S lies between the sites, with 1 N at 1.53 Å, 2 O at 1.59 to 1.66 Å and 4 Hf at 2.73 to 3.01 Å. One N lies on a 3-fold site of O, with 1 S at 1.53 Å, 3 Hf at 2.24 to 2.32 Å and 6 O at 2.42 to 2.77 Å. Those two atoms are 1.53 Å apart. Of the host's other atoms, these have drawn apart: Hf–O from 2.25 to 3.04 Å.", "S_O(+8) moves, in r²SCAN, by -0.21 eV in the large cell, so its energy isn't converged with the size.", "S_O(+8) has a charge correction of 6.5 eV, so its energy is less sure.", "S_O(+8) fits a point charge poorly, so its correction may be off by 0.3 eV, by a rough estimate.", "S_O(+6) has more of the host's atoms off their sites than at 0, so its further carriers may be held by the rearranged host as much as by the defect.", "S_O(+6) has a charge correction of 3.7 eV, so its energy is less sure.", "S_O(+6) fits a point charge poorly, so its correction may be off by 0.2 eV, by a rough estimate.", "S_O(+6) has a state in which atoms of the host have joined or left their sites, which isn't counted, whether the host or a guest holds the further holes. It would lie under the less positive charges for a Fermi level below 1.60 eV. The state that is given lies 1.44 eV above it.", "N_i(-3) is metastable: in r²SCAN the same atoms are 0.70 eV lower as another defect, which isn't counted and wasn't itself searched. There: One O lies between the sites, with 3 Hf at 2.05 to 2.20 Å and 5 O at 2.36 to 2.62 Å. One N lies on a 4-fold site of O, with 4 Hf at 2.08 to 2.23 Å and 2 O at 2.63 to 2.70 Å. Those two atoms are 3.03 Å apart. Of the host's other atoms, these have drawn together: O–Hf from 3.73 to 2.62 Å.", "N_i(-3) has more of the host's atoms off their sites than at -1, so its further carriers may be held by the rearranged host as much as by the defect.", "In r²SCAN, at some Fermi levels, the atoms of N_i are lower as another defect of charge -3, which isn't counted. There: One O lies between the sites, with 3 Hf at 2.05 to 2.20 Å and 5 O at 2.36 to 2.62 Å. One N lies on a 4-fold site of O, with 4 Hf at 2.08 to 2.23 Å and 2 O at 2.63 to 2.70 Å. Those two atoms are 3.03 Å apart. Of the host's other atoms, these have drawn together: O–Hf from 3.73 to 2.62 Å.", "The search of S_O–N_i went no further than +8, its own limit, though its parts alone reach +11 in all, so near the valence band a level may be missing and the binding too weak.", "In HSE06 the host traps a hole by itself, 0.10 eV from the band's edge, so a further one that a defect holds no more than 0.05 eV deeper isn't counted."]}, "run_times": ["search of many r²SCAN relaxations, four at a time, in the small cell, 18 runs (96 to 97 atoms): 2,225 to 5,418 s each on 16 vCPUs (AMD EPYC).", "r²SCAN relaxation, in the main cell, 125 runs: 79 to 683 s each on 8 vCPUs (AMD EPYC, Intel Xeon).", "HSE06 band edges, in the primitive cell (12 atoms): 17 s on 32 vCPUs (AMD EPYC).", "r²SCAN band edges, in the primitive cell, 2 runs (12 atoms): 8 to 42 s each on 32 vCPUs (AMD EPYC).", "HSE06 relaxation, in the main cell, 72 runs: 7 to 43 s each on one H100.", "r²SCAN relaxation, in the large cell: 94 s on 32 vCPUs (AMD EPYC).", "r²SCAN relaxation, in the large cell, 9 runs: 7 to 21 s each on one H100.", "PBE0 relaxation, in the main cell, 10 runs: 7 to 17 s each on one H100.", "PBE0 band edges, in the primitive cell (12 atoms): 15 s on 32 vCPUs (AMD EPYC)."]}